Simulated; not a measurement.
{"formula": "Ta4ZnGe", "space_group": "P4/mcc", "property": "orbital make-up of the electronic states", "method": {"name": "r²SCAN, with Löwdin's projections of the states", "program": "our DFT code", "known_error": "In our tests on 61 crystals, our DFT code and VASP agreed within 0.05 eV on a centre and 1 point on a share nine times in ten, but another choice of orbitals often changes a share by 10 to 60% of itself, and typically moves a centre by 0.1 eV, or by 0.3 for an early metal's d and 0.7 for a metal's p."}, "notes": ["Our DFT code projects the states on free atoms' orbitals, made orthogonal by Löwdin's method, and our own script averages over energy, so counts and shares are approximate.", "A shell's centre is the mean energy of the middle 80% of its filled states, over all its element's atoms, and its marks are the means around their 10% and 90% points. Its count includes its share of the bonds, so a formally empty shell has one too.", "In our tests against measurement (in arXiv:1505.05245 and arXiv:2007.11150), r²SCAN put the d states of Zn and Cd 1.6 to 3.2 eV too high.", "Energies are from the Fermi level, and states are counted down to −17 eV. A shell may have gaps between its marks, so its centre is a mean and needn't be a level. Weight in a distant band can pull a mark far out, and the centre too.", "Densities of states are of both spins, and are converged to about 5%, except beside narrow peaks and in dips. Those at the Fermi level are averaged over about 0.1 eV, so beside a steep edge they take in its tail.", "The rest of the states lies in shells that aren't named, such as most elements' outer s, or in no orbital, as between the atoms. Most metals' empty p shells aren't projected on, so their neighbours' counts and shares take in part of that weight.", "These states are calculated without spin–orbit coupling, which would split Ta 5d."], "structure": {"cell": {"a": 6.24, "c": 5.112}, "sites": [["Ta", "8m", 0.1554, 0.3408, 0], ["Zn", "2a", 0, 0, 0.25], ["Ge", "2c", 0.5, 0.5, 0.25]], "relaxed_in": "r²SCAN", "starting_structure": "a calculated one from the Alexandria database"}, "values": {"filled_shells": {"Ta 5d": {"electrons_per_atom": 4.1, "centre_eV": -2.2, "lower_mark_eV": -5.3, "upper_mark_eV": -0.6}, "Zn 3d": {"electrons_per_atom": 9.9, "centre_eV": -7.54, "lower_mark_eV": -7.9, "upper_mark_eV": -7.1}, "Ge 4s": {"electrons_per_atom": 1.2, "centre_eV": -10.1, "lower_mark_eV": -12.4, "upper_mark_eV": -4.3}, "Ge 4p": {"electrons_per_atom": 3.0, "centre_eV": -4.42, "lower_mark_eV": -8.4, "upper_mark_eV": -1.9}}, "states_at_the_fermi_level_per_eV_per_atom": 0.53, "mean_states_per_eV_per_atom_in_ranges_from_the_fermi_level": {"−1.5 to 0 eV": 0.71, "−0.3 to 0 eV": 0.56, "0 to 0.3 eV": 0.5, "0 to 1.5 eV": 0.56}, "shares_at_the_fermi_level_percent": {"Ta 5d": 84, "Ge 4p": 3, "Zn 3d": 1, "the rest": 12}, "states_at_the_fermi_level_per_eV_per_atom_of_its_element": {"Ta 5d": 0.67, "Zn 3d": 0.025, "Ge 4s": 0.01, "Ge 4p": 0.08}}, "ground_state": {"method": "r²SCAN", "program": "our DFT code", "energy_above_hull_meV_per_atom": 56, "magnetic_order": "none"}, "notes_on_the_results": {"notes": ["Within 1.5 eV of the Fermi level the density of states, per eV and atom and averaged over about 0.1 eV, is highest (1.16) at −1.40 eV. It stays above half of that from −2.88 to −0.68 eV, which reaches beyond those 1.5 eV. Within 1.5 eV of the Fermi level it is lowest (0.43) at −0.55 eV."]}, "run_times": {"this_property": ["Our DFT code, r²SCAN single point with density of states (12 atoms, 252 k-points, 1,573-point k-mesh for the density of states): 31 s on 16 vCPUs (Intel Xeon)."]}}